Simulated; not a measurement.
{"material": "amorphous Sc₀.₆Zr₀.₄O₁.₇ on monolayer WSe₂", "family": "amorphous insulators on monolayer channels", "design": {"channel": "WSe2", "host": "Sc", "guest": "Zr", "share": 0.4, "nitrogen": 0}, "what": "one cell of amorphous Sc₀.₆Zr₀.₄O₁.₇", "formula": "Sc24Zr16O68", "method": "Quenched from the melt with the learned potential PET-MAD, which also gave the vibrations, and relaxed with its cell in r²SCAN (our DFT code). The gap with vibrations is from one snapshot, so its difference from the gap at rest is noisy. A gap is at Γ. It passes over one filled level for every 20 anions, and up to as many empty ones that are spread over fewer than ten atoms. The optical permittivity is from r²SCAN in VASP.", "check_against_measurements": {"summary": "This method failed its check, against 20 barriers for holes by photoemission on MoS₂ and WS₂ of one or more layers. A change of insulator was 1.31 eV off (root mean square), where 0.5 was allowed and predicting no change gives 1.28. The values were 1.0 eV off, and the worst, one each of TiO₂ and ZnO, 2.5 eV. Three changes of channel on silica were 0.95 eV off, against 0.57. Six conduction edges by internal photoemission were from 0.4 eV too low to 1.4 eV too high. These figures are from before hydrogen was tethered to the anions in the melt. The channel's gap, which the barrier for electrons subtracts, is unchecked, as are the density, the permittivity and the bonds.", "properties": {}}, "caveats": ["By our own rule, a cell is partly crystallised if its cations' strongest Bragg peak is over half a perfect crystal's. Glassy ones have 0.15 to 0.4 of it, and some lie between.", "The hybrid's gaps of these glasses can miss those of real films by about 2 eV either way. Silica's is 9.9 eV against a measured 8.9 (Afanas'ev and Stesmans, 2000)."], "quench_ps": 13.8, "partly_crystallised": false, "density_g_cm3": 4.244, "optical_permittivity_zz": 4.251, "gap_ev": {"r2scan": 4.247, "hse06": 5.412, "dielectric_dependent_pbe0": 6.036, "dielectric_dependent_pbe0_with_vibrations": 5.919}, "cations": {"Sc": {"anions_around": 5.833, "median_bond_angstrom": 2.105}, "Zr": {"anions_around": 6.188, "median_bond_angstrom": 2.12}}, "largest_force_left_ev_angstrom": 0.026, "structure_from_learned_potential": {"lattice_angstrom": [[11.257, 0.0, 0.0], [0.0, 11.257, 0.0], [0.0, 0.0, 11.257]], "sites_fractional": [["Sc", 0.6997, 0.6344, 0.1208], ["O", 0.8891, 0.3306, 0.8535], ["O", 0.0888, 0.7176, 0.155], ["Sc", 0.5679, 0.04, 0.3785], ["Zr", 0.2157, 0.8282, 0.0317], ["O", 0.82, 0.5336, 0.2101], ["O", 0.636, 0.7292, 0.9739], ["Zr", 0.6879, 0.8909, 0.9395], ["O", 0.0477, 0.4203, 0.6593], ["O", 0.1757, 0.6938, 0.9259], ["O", 0.069, 0.725, 0.4845], ["O", 0.0428, 0.8888, 0.0039], ["O", 0.4899, 0.3425, 0.2418], ["O", 0.172, 0.2331, 0.2333], ["Zr", 0.3369, 0.8958, 0.2875], ["Sc", 0.9015, 0.3428, 0.5417], ["Zr", 0.5315, 0.7106, 0.4109], ["O", 0.6521, 0.8703, 0.7551], ["Sc", 0.5236, 0.9287, 0.6488], ["Sc", 0.3644, 0.1662, 0.5229], ["O", 0.4738, 0.5713, 0.3188], ["Sc", 0.3814, 0.6344, 0.6518], ["Sc", 0.8619, 0.5038, 0.8208], ["Zr", 0.9782, 0.0545, 0.9533], ["O", 0.3268, 0.4421, 0.7126], ["O", 0.3007, 0.9828, 0.1256], ["O", 0.8698, 0.7155, 0.0664], ["Zr", 0.6881, 0.2855, 0.3131], ["O", 0.4731, 0.7757, 0.5822], ["O", 0.9802, 0.0646, 0.4171], ["O", 0.872, 0.5355, 0.521], ["O", 0.1622, 0.3863, 0.8764], ["Sc", 0.4998, 0.3606, 0.0607], ["Sc", 0.2285, 0.038, 0.726], ["O", 0.3327, 0.7428, 0.3888], ["Zr", 0.7126, 0.2864, 0.8849], ["O", 0.0761, 0.1951, 0.9762], ["O", 0.7336, 0.4771, 0.9332], ["O", 0.9779, 0.5591, 0.9415], ["Zr", 0.6849, 0.5255, 0.5812], ["Sc", 0.7673, 0.1141, 0.1163], ["O", 0.6526, 0.1109, 0.2488], ["Sc", 0.217, 0.3781, 0.5869], ["Sc", 0.0422, 0.2728, 0.7926], ["Zr", 0.9811, 0.5636, 0.1277], ["Zr", 0.1645, 0.6812, 0.3303], ["O", 0.2462, 0.5398, 0.2521], ["Sc", 0.0331, 0.8941, 0.4455], ["O", 0.5314, 0.3874, 0.8813], ["O", 0.2046, 0.6367, 0.7006], ["Zr", 0.2568, 0.5376, 0.8659], ["Sc", 0.3494, 0.2174, 0.2579], ["Sc", 0.4341, 0.2905, 0.7699], ["O", 0.3067, 0.3192, 0.416], ["Sc", 0.6419, 0.2159, 0.5894], ["O", 0.325, 0.4693, 0.0256], ["O", 0.6772, 0.6964, 0.2844], ["O", 0.0141, 0.567, 0.3152], ["O", 0.2233, 0.2072, 0.6322], ["O", 0.8877, 0.8936, 0.5852], ["O", 0.843, 0.2472, 0.2237], ["O", 0.7696, 0.9307, 0.094], ["O", 0.3798, 0.0259, 0.6323], ["O", 0.0504, 0.0708, 0.7878], ["O", 0.8566, 0.8579, 0.8502], ["O", 0.8092, 0.1155, 0.9356], ["O", 0.3388, 0.7577, 0.1464], ["O", 0.3644, 0.2249, 0.0744], ["O", 0.5152, 0.875, 0.3337], ["O", 0.3359, 0.1595, 0.8405], ["Zr", 0.0608, 0.5995, 0.6061], ["O", 0.4213, 0.6245, 0.8226], ["O", 0.2743, 0.9366, 0.8931], ["Zr", 0.9987, 0.1765, 0.2864], ["Zr", 0.3823, 0.0599, 0.9794], ["O", 0.1583, 0.8761, 0.3144], ["O", 0.6595, 0.4398, 0.4134], ["O", 0.0172, 0.3157, 0.406], ["O", 0.1786, 0.5189, 0.4798], ["O", 0.4705, 0.2911, 0.6001], ["O", 0.6212, 0.0327, 0.5471], ["O", 0.9079, 0.8011, 0.3263], ["O", 0.71, 0.7009, 0.5116], ["O", 0.6531, 0.2594, 0.0529], ["O", 0.9535, 0.0546, 0.1471], ["O", 0.7068, 0.613, 0.7415], ["Sc", 0.1389, 0.4132, 0.3186], ["Sc", 0.1879, 0.3182, 0.0418], ["O", 0.7397, 0.3765, 0.6621], ["O", 0.5044, 0.548, 0.5489], ["O", 0.5438, 0.9966, 0.9637], ["O", 0.3751, 0.0669, 0.359], ["Sc", 0.9733, 0.0508, 0.6196], ["O", 0.7745, 0.2378, 0.4602], ["Sc", 0.5837, 0.5727, 0.889], ["Sc", 0.4732, 0.4169, 0.4141], ["Zr", 0.8359, 0.6421, 0.3656], ["Sc", 0.3891, 0.5857, 0.1618], ["O", 0.9357, 0.2148, 0.6512], ["O", 0.9397, 0.6684, 0.7345], ["O", 0.6092, 0.1966, 0.768], ["O", 0.5448, 0.2183, 0.4201], ["Sc", 0.928, 0.8598, 0.1591], ["O", 0.1266, 0.9697, 0.5882], ["O", 0.0727, 0.4125, 0.138], ["Zr", 0.7955, 0.7852, 0.6859], ["Sc", 0.9816, 0.7344, 0.9087], ["O", 0.5484, 0.5389, 0.0771]]}, "structure_after_r2scan": {"lattice_angstrom": [[10.941, -0.147, -0.091], [-0.147, 11.367, 0.031], [-0.091, 0.031, 11.41]], "sites_fractional": [["Sc", 0.696, 0.6547, 0.1261], ["O", 0.8915, 0.321, 0.8516], ["O", 0.0929, 0.7137, 0.1566], ["Sc", 0.5698, 0.0437, 0.3829], ["Zr", 0.2245, 0.8269, 0.0299], ["O", 0.8099, 0.5418, 0.2096], ["O", 0.6374, 0.7323, 0.9678], ["Zr", 0.6898, 0.8962, 0.9357], ["O", 0.0461, 0.4201, 0.6598], ["O", 0.1811, 0.6927, 0.9277], ["O", 0.0641, 0.7228, 0.4839], ["O", 0.0486, 0.8877, 0.0073], ["O", 0.495, 0.3479, 0.2405], ["O", 0.1715, 0.2353, 0.2325], ["Zr", 0.3393, 0.8962, 0.2851], ["Sc", 0.901, 0.3415, 0.5403], ["Zr", 0.5308, 0.7136, 0.4141], ["O", 0.653, 0.873, 0.7541], ["Sc", 0.5238, 0.933, 0.6477], ["Sc", 0.3586, 0.1682, 0.5203], ["O", 0.4779, 0.5746, 0.3166], ["Sc", 0.3822, 0.6332, 0.6531], ["Sc", 0.8711, 0.4937, 0.818], ["Zr", 0.9779, 0.0483, 0.9524], ["O", 0.3235, 0.4434, 0.7112], ["O", 0.3061, 0.9807, 0.1242], ["O", 0.8721, 0.715, 0.0655], ["Zr", 0.6825, 0.2876, 0.3091], ["O", 0.4732, 0.778, 0.5846], ["O", 0.9799, 0.0604, 0.4169], ["O", 0.8755, 0.5347, 0.5219], ["O", 0.1612, 0.3835, 0.8772], ["Sc", 0.5, 0.3639, 0.0585], ["Sc", 0.2296, 0.0392, 0.7302], ["O", 0.3351, 0.7425, 0.3873], ["Zr", 0.7097, 0.2817, 0.8848], ["O", 0.0785, 0.1895, 0.9739], ["O", 0.7355, 0.4656, 0.9212], ["O", 0.9801, 0.5573, 0.9449], ["Zr", 0.6856, 0.5253, 0.5813], ["Sc", 0.7606, 0.1093, 0.1168], ["O", 0.6399, 0.1148, 0.2445], ["Sc", 0.2141, 0.3792, 0.5827], ["Sc", 0.0466, 0.2646, 0.7899], ["Zr", 0.9769, 0.5631, 0.1296], ["Zr", 0.1632, 0.6799, 0.3326], ["O", 0.247, 0.5417, 0.2555], ["Sc", 0.0353, 0.893, 0.4483], ["O", 0.5238, 0.3838, 0.8818], ["O", 0.2045, 0.6369, 0.7048], ["Zr", 0.2559, 0.5365, 0.8656], ["Sc", 0.3555, 0.2172, 0.2601], ["Sc", 0.4263, 0.2915, 0.7639], ["O", 0.3021, 0.321, 0.4133], ["Sc", 0.6392, 0.2211, 0.5882], ["O", 0.3228, 0.469, 0.0289], ["O", 0.6771, 0.7065, 0.2904], ["O", 0.0108, 0.5622, 0.3156], ["O", 0.2216, 0.2107, 0.6367], ["O", 0.8859, 0.8899, 0.5857], ["O", 0.8403, 0.2428, 0.2238], ["O", 0.7679, 0.9232, 0.0965], ["O", 0.382, 0.0351, 0.6343], ["O", 0.047, 0.0689, 0.7862], ["O", 0.8626, 0.8581, 0.8512], ["O", 0.8028, 0.1033, 0.9374], ["O", 0.3489, 0.7585, 0.147], ["O", 0.3636, 0.2261, 0.078], ["O", 0.5188, 0.88, 0.3418], ["O", 0.3311, 0.161, 0.844], ["Zr", 0.0582, 0.5985, 0.605], ["O", 0.4244, 0.6201, 0.8228], ["O", 0.2797, 0.9375, 0.8934], ["Zr", 0.9977, 0.1734, 0.2879], ["Zr", 0.3847, 0.066, 0.9818], ["O", 0.1582, 0.8745, 0.3162], ["O", 0.6605, 0.438, 0.4174], ["O", 0.0208, 0.3119, 0.4089], ["O", 0.1823, 0.5238, 0.4827], ["O", 0.4684, 0.2976, 0.5955], ["O", 0.6243, 0.0394, 0.5499], ["O", 0.9112, 0.7996, 0.3237], ["O", 0.7148, 0.6982, 0.5141], ["O", 0.6507, 0.2562, 0.0503], ["O", 0.954, 0.0533, 0.1478], ["O", 0.7043, 0.611, 0.74], ["Sc", 0.1395, 0.4118, 0.3168], ["Sc", 0.1845, 0.3194, 0.0443], ["O", 0.7434, 0.3764, 0.6571], ["O", 0.501, 0.5518, 0.5436], ["O", 0.5483, 0.0028, 0.9658], ["O", 0.3692, 0.0646, 0.3597], ["Sc", 0.9703, 0.0497, 0.6157], ["O", 0.7701, 0.237, 0.4553], ["Sc", 0.5895, 0.5721, 0.8898], ["Sc", 0.4706, 0.4239, 0.411], ["Zr", 0.8368, 0.6426, 0.3677], ["Sc", 0.3899, 0.5861, 0.1607], ["O", 0.9342, 0.2119, 0.6466], ["O", 0.9426, 0.6667, 0.7372], ["O", 0.6034, 0.1982, 0.7637], ["O", 0.5338, 0.218, 0.4163], ["Sc", 0.9341, 0.8605, 0.1602], ["O", 0.1287, 0.971, 0.5898], ["O", 0.0676, 0.412, 0.1396], ["Zr", 0.7955, 0.7826, 0.69], ["Sc", 0.9833, 0.7315, 0.9116], ["O", 0.5542, 0.542, 0.0748]]}, "run_times": ["r²SCAN and HSE06 on the channel in our DFT code, 2 runs (3 to 12 atoms): 24 to 45 s each on 16 vCPUs (AMD EPYC, Intel Xeon).", "melt, quench and vibrations of the glass with PET-MAD, 6 runs (108 atoms): 1,836 to 2,384 s each on 4 vCPUs (AMD EPYC).", "r²SCAN relaxation of the glass in our DFT code, 6 runs (108 atoms): 117 to 609 s each on 16 vCPUs (AMD EPYC, Intel Xeon).", "levels of the glass in our DFT code, once with HSE06 and twice with dielectric-dependent PBE0, 6 runs (108 atoms): 247 to 283 s each on 16 vCPUs (AMD EPYC).", "melt and quench of the film with PET-MAD, 16 runs (139 atoms): 2,027 to 5,339 s each on 4 vCPUs (AMD EPYC).", "relaxation of the sheet on the film with PET-MAD and D3, 16 runs (175 atoms): 503 to 1,194 s each on 4 vCPUs (AMD EPYC).", "r²SCAN+rVV10 relaxation of the stack in our DFT code, 16 runs (175 atoms): 86 to 347 s each on 16 vCPUs (AMD EPYC)."]}